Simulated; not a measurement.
{"material": "amorphous Ni₅₆B₂₃Mo₂₁", "nominal_atomic_percent": {"B": 23.0, "Mo": 21.0, "Ni": 56.0}, "how_its_cells_were_made": "The learned potential PET-MAD-S 1.6 cooled 6 melts of about 100 atoms (starting temperature 2900 to 3300 K) at 79 to 91 K/ps, with its pressure corrected to DFT's, to 45% of their starting temperature, and then to 300 K in a few ps. VASP, in r²SCAN at one k-point, without spin, then relaxed each glass's atoms and volume at 0 K. So fast a quench leaves more disorder than a real glass has, and the composition may really crystallise or unmix.", "cell": "Number 1 of 6. One cell's values scatter about the glass's.", "atoms_in_the_cell": {"B": 22, "Mo": 20, "Ni": 54}, "structure": {"method": "A learned potential's quench, relaxed in r²SCAN by VASP.", "cubic_cell_side_angstrom": 10.035, "positions_angstrom": {"B": [[5.73, 3.0, 2.34], [1.21, 7.77, 3.18], [5.46, 5.95, 1.96], [5.99, 3.04, 6.71], [1.61, 2.31, 8.45], [8.55, 5.68, 2.75], [8.76, 9.77, 8.66], [4.98, 3.84, 3.81], [6.48, 0.8, 0.46], [4.25, 7.85, 4.1], [8.53, 2.5, 3.91], [0.9, 3.26, 2.37], [6.03, 7.19, 8.22], [4.26, 0.31, 7.34], [9.27, 9.38, 5.31], [9.65, 9.5, 1.42], [8.24, 8.63, 3.9], [0.3, 3.12, 7.31], [2.52, 3.08, 9.83], [8.56, 2.88, 0.21], [1.6, 8.36, 8.46], [3.45, 0.65, 1.76]], "Mo": [[8.22, 2.88, 6.27], [9.73, 5.58, 0.59], [3.85, 8.29, 8.37], [7.94, 5.99, 6.6], [6.74, 4.18, 0.39], [2.44, 6.5, 9.48], [3.26, 5.25, 6.24], [2.06, 0.33, 7.47], [10.02, 6.65, 8.39], [4.15, 2.61, 8.01], [6.46, 8.63, 9.98], [9.72, 7.19, 5.03], [5.51, 7.07, 6.02], [5.89, 1.01, 5.92], [0.19, 1.26, 5.65], [2.61, 4.12, 3.9], [0.44, 5.03, 6.2], [6.93, 2.05, 8.68], [3.09, 6.68, 2.08], [3.26, 0.98, 5.37]], "Ni": [[0.5, 2.67, 0.41], [7.41, 8.54, 5.66], [0.63, 5.57, 3.19], [0.55, 9.69, 9.51], [8.83, 8.13, 0.17], [3.56, 8.81, 0.8], [3.95, 4.4, 9.75], [8.51, 4.72, 4.47], [5.36, 7.85, 2.37], [6.38, 4.45, 7.95], [1.13, 7.96, 1.12], [8.13, 0.37, 6.89], [1.92, 4.65, 1.19], [5.95, 9.24, 7.48], [8.88, 3.76, 2.14], [2.67, 1.1, 9.79], [8.92, 4.13, 8.51], [4.86, 0.39, 9.27], [6.17, 4.69, 5.45], [4.34, 4.34, 1.99], [2.47, 6.85, 4.49], [0.33, 3.27, 4.29], [8.52, 0.76, 0.32], [4.55, 5.83, 8.06], [4.69, 5.88, 3.93], [7.92, 0.62, 4.34], [4.35, 1.84, 3.31], [9.28, 7.47, 2.47], [4.98, 2.29, 0.62], [3.73, 8.73, 5.87], [2.11, 2.98, 6.43], [7.24, 1.91, 1.95], [1.46, 9.07, 5.15], [9.62, 1.64, 8.34], [2.68, 2.5, 1.7], [0.03, 9.49, 3.4], [7.69, 9.38, 2.16], [7.91, 8.14, 7.96], [4.38, 3.09, 5.5], [1.91, 7.23, 6.8], [7.22, 6.85, 3.99], [6.56, 2.63, 4.19], [3.03, 9.2, 3.25], [6.67, 4.71, 2.91], [0.02, 8.93, 7.17], [5.56, 9.39, 4.17], [5.04, 6.67, 0.2], [1.75, 1.45, 3.62], [7.54, 6.17, 9.16], [7.28, 6.58, 1.44], [1.51, 0.25, 1.6], [5.33, 0.13, 1.86], [9.62, 1.54, 2.45], [1.46, 4.34, 8.59]]}}, "density": {"method": "The volume that VASP's r²SCAN gave after the learned potential's quench.", "known_error": "Against 31 measured amorphous metals it was 3% high on average, and its root-mean-square error in a change was 9%.", "g_per_cm3": 8.75}, "resistivity": {"method": "Calculated by the Kubo–Greenwood formula, in r²SCAN without spin, by our plane-wave PAW DFT code, at 500 eV on a shifted 3×3×3 mesh. The formula's delta function is broadened to a half-width of 0.1 eV at 1/e of its height. The conductivity is averaged over the axes. The structure is VASP's relaxed one, with no thermal motion, so the temperature enters only by the Fermi function. Spin–orbit coupling, localisation beyond the cell, and a real sample's impurities, voids and surfaces are left out.", "known_error": "It narrowly missed our bar on 93 measured amorphous metals with under 40% of Mn, Fe and Co. It was about 10% low on average, and the root-mean-square error of the logarithm was 26% (32% among films), against 53% for one constant. By a split made afterwards, the 71 that are based on transition metals give 21% against 28%, with 83% of clearly different pairs in the right order, where our bar is 85%. All ten that measure over 300 µΩ cm came out at 0.4 to 0.7 of that. Only one of the 93 held nitrogen, and none was a boride or phosphide of an early transition metal.", "cautions": ["Some of these results are doubtful; see the notes after them."], "at_300_k_microohm_cm": 159.0, "at_other_broadenings_microohm_cm": {"0.05 eV": 160.0, "0.2 eV": 153.0, "0.4 eV": 145.0}, "notes_on_the_results": {"cautions": ["In this cell, the program found no broadening at which the conductivity is level at 300 K.", "Among the checked alloys that were calculated at 100 to 200 µΩ cm, one constant did as well as this method (22%), so a small difference from another such alloy may not be real."]}}, "density_of_states": {"method": "Our sums over the same levels, in r²SCAN without spin, by our plane-wave PAW DFT code, each broadened by exp(−x²/s²) with s = 0.15 eV, and counting both spins.", "known_error": "It wasn't checked against measurements. A measured Sommerfeld coefficient is larger than the bare one, by the electrons' coupling to vibrations and spins.", "at_the_fermi_level_per_ev_and_atom": 0.68}, "run_times": ["r²SCAN ground state and Kubo–Greenwood sums in our DFT code (96 atoms): 180 s on 16 vCPUs (AMD EPYC)."]}